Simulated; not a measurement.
{"formula": "Hf6IrSn", "space_group": "R-3", "property": "orbital make-up of the electronic states", "method": {"name": "r²SCAN, with Löwdin's projections of the states", "program": "our DFT code", "known_error": "In our tests on 61 crystals, our DFT code and VASP agreed within 0.05 eV on a centre and 1 point on a share nine times in ten, but another choice of orbitals often changes a share by 10 to 60% of itself, and typically moves a centre by 0.1 eV, or by 0.3 for an early metal's d and 0.7 for a metal's p."}, "notes": ["Our DFT code projects the states on free atoms' orbitals, made orthogonal by Löwdin's method, and our own script averages over energy, so counts and shares are approximate.", "A shell's centre is the mean energy of the middle 80% of its filled states, over all its element's atoms, and its marks are the means around their 10% and 90% points. Its count includes its share of the bonds, so a formally empty shell has one too.", "Energies are from the Fermi level, and states are counted down to −12 eV, or −17 for Hf 5d, Sn 5s and Sn 5p. A shell may have gaps between its marks, so its centre is a mean and needn't be a level. Weight in a distant band can pull a mark far out, and the centre too.", "Densities of states are of both spins, and are converged to about 5%, except beside narrow peaks and in dips. Those at the Fermi level are averaged over about 0.1 eV, so beside a steep edge they take in its tail.", "The rest of the states lies in shells that aren't named, such as most elements' outer s, or in no orbital, as between the atoms. Most metals' empty p shells aren't projected on, so their neighbours' counts and shares take in part of that weight.", "These states are calculated without spin–orbit coupling, which would split Hf 5d, Ir 5d and Sn 5p."], "structure": {"cell": {"a": 8.042, "c": 8.944}, "sites": [["Hf", "18f", 0.0162, 0.2427, 0.222], ["Ir", "3a", 0, 0, 0], ["Sn", "3b", 0, 0, 0.5]], "relaxed_in": "r²SCAN", "starting_structure": "a calculated one from the Alexandria database"}, "values": {"filled_shells": {"Hf 5d": {"electrons_per_atom": 3.1, "centre_eV": -1.94, "lower_mark_eV": -4.5, "upper_mark_eV": -0.4}, "Ir 5d": {"electrons_per_atom": 7.8, "centre_eV": -3.43, "lower_mark_eV": -4.3, "upper_mark_eV": -2.0}, "Sn 5s": {"electrons_per_atom": 1.2, "centre_eV": -8.39, "lower_mark_eV": -9.1, "upper_mark_eV": -4.8}, "Sn 5p": {"electrons_per_atom": 3.0, "centre_eV": -3.29, "lower_mark_eV": -5.3, "upper_mark_eV": -1.2}}, "states_at_the_fermi_level_per_eV_per_atom": 0.57, "mean_states_per_eV_per_atom_in_ranges_from_the_fermi_level": {"−1.5 to 0 eV": 0.87, "−0.3 to 0 eV": 0.65, "0 to 0.3 eV": 0.65, "0 to 1.5 eV": 0.76}, "shares_at_the_fermi_level_percent": {"Hf 5d": 81, "Ir 5d": 5, "Sn 5p": 2, "the rest": 11}, "states_at_the_fermi_level_per_eV_per_atom_of_its_element": {"Hf 5d": 0.62, "Ir 5d": 0.25, "Sn 5s": 0.021, "Sn 5p": 0.11}}, "ground_state": {"method": "r²SCAN", "program": "our DFT code", "energy_above_hull_meV_per_atom": 93, "magnetic_order": "none"}, "notes_on_the_results": {"notes": ["Within 1.5 eV of the Fermi level the density of states, per eV and atom and averaged over about 0.1 eV, is highest (1.19) at −0.50 eV. It stays above half of that from −2.08 to −0.03 eV, which reaches beyond those 1.5 eV. Within 1.5 eV of the Fermi level it is lowest (0.56) at +0.05 eV."]}, "run_times": {"this_property": ["Our DFT code, r²SCAN single point with density of states (8 atoms, 7×7×7 k-mesh, 12×12×12 k-mesh for the density of states): 54 s on 16 vCPUs (Intel Xeon)."]}}